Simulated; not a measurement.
{"formula": "SrAgSbS3", "space_group": "P2_1/m", "property": "elastic stiffness", "method": {"name": "r²SCAN, from the stresses under small strains with the atoms relaxed, at 0 K", "program": "dft", "known_error": "In our tests of r²SCAN on semiconductors and insulators without moments, the bulk modulus was typically 6% from the measured one (167 crystals), and the shear modulus 4%, mostly too high (57)."}, "notes": ["The values leave out spin–orbit coupling.", "The remaining notes are on the crystal's structure and ground state.", "r²SCAN puts Cu's and Ag's filled d levels too high, so such a compound's gap is typically 0.6 to 1.1 eV too narrow, and can close."], "caution": "Some of these results are doubtful; see the notes after them.", "structure": {"cell": {"a": 8.255, "b": 4.039, "c": 8.995, "beta": 104.04}, "sites": [["Ag", "2e", 0.0967, 0.25, 0.0898], ["Sr", "2e", 0.2009, 0.25, 0.7484], ["Sb", "2e", 0.6777, 0.25, 0.6469], ["S", "2e", 0.1076, 0.25, 0.384], ["S", "2e", 0.5664, 0.25, 0.3549], ["S", "2e", 0.7541, 0.25, 1.0007]], "relaxed_in": "r²SCAN", "starting_structure": "a calculated one from the Alexandria database"}, "values": {"bulk_modulus_GPa": null, "shear_modulus_GPa": null, "young_modulus_GPa": null, "poisson_ratio": null, "elastically_stable": null, "elastic_constants_GPa": null, "density_g_per_cm3": 4.72}, "ground_state": {"method": "r²SCAN", "program": "dft", "energy_above_hull_meV_per_atom": 99, "magnetic_order": "none"}, "notes_on_the_results": {"notes": ["A strain of about 1% moves atoms by up to 0.24 Å, and that cell ends about 2 meV per atom below the relaxed crystal. So the crystal is unstable, or only a small barrier keeps it from a lower structure, and there are no reliable elastic constants. Atoms of the site Sb move furthest, one of them roughly along b, under the strain ε₂ = +1%, ε₄ = −1.5% (x along a and y in the plane of a and b).", "A linear fit to the stresses all the same gives, in GPa, C₁₁ = 46.6, C₁₂ = 24.1, C₁₃ = 23.7, C₂₂ = 66.5, C₂₃ = 24.4, C₃₃ = 71.5, C₄₄ = −6.3, C₅₅ = 16.9, C₆₆ = 23.1, C₁₅ = −10.8, C₂₅ = −1.3, C₃₅ = −6.2, C₄₆ = −21.2 (atoms relaxed under strains of about 1%, x along a and y in the plane of a and b). By those the crystal would be mechanically unstable, but such a fit can't show that it is. These numbers may be far off, and don't count as results.", "That fit includes the lower structure's stress, so its numbers aren't this crystal's."]}, "run_times": {"this_property": ["r²SCAN relaxation in a fixed cell for the elastic constants, 8 runs (12 atoms, 72 k-points): from 22 s (7 steps) to 62 s (10 steps) on 16 vCPUs, summing to 4.8 min."]}}